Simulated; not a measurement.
{"formula": "Na2Mn2CrS6", "space_group": "C2/m", "property": "band gap", "method": {"name": "HSE06, without phonons or spin–orbit coupling", "program": "The DFT code, with its own PAW data", "known_error": "In our tests on 44 magnetic insulators of 3d metals, HSE06 missed the measured gap, mostly an edge of absorption, by 0.7 eV on average, and was usually too wide."}, "notes": ["HSE06 can open a false gap in a magnetic chalcogenide, pnictide or intermetallic compound of V, Cr, Fe, Co or Ni that is really a metal, or make a real gap far too wide: in one of our tests three times the measured one.", "The remaining notes are on the crystal's structure and ground state.", "Without a U, r²SCAN can turn an insulating sulfide or selenide with moments into a metal, as r²SCAN did GaV₄S₈ in our tests, though most such metals had no gap in HSE06 either.", "r²SCAN can give a metal moments that are too large, or that the real one lacks, and can choose the wrong order."], "caution": "The crystal's structure or ground state is in some doubt; see the notes after the results.", "structure": {"cell": {"a": 6.125, "b": 10.438, "c": 6.988, "beta": 107.68}, "sites": [["Na", "4g", 0, 0.168, 0], ["Mn", "4h", 0, 0.3328, 0.5], ["Cr", "2c", 0, 0, 0.5], ["S", "4i", 0.2678, 0, 0.3069], ["S", "8j", 0.2269, 0.1684, 0.6988]], "relaxed_in": "r²SCAN", "starting_structure": "a calculated one from the Alexandria database"}, "values": {"band_gap_eV": 0.27, "gap_type": null, "least_direct_gap_eV": null}, "ground_state": {"method": "r²SCAN", "program": "dft", "energy_above_hull_meV_per_atom": 18, "band_gap_eV": 0.0, "magnetic_order": "ferromagnetic", "kind_of_order_is_decided_in_this_method": false}, "notes_on_the_results": {"notes": ["By itself the majority spin has a gap of 0.27 eV, and the minority spin one of 2.54.", "The band edges were sought over the whole zone, but the least direct gap wasn't.", "HSE06's state is the lowest that the DFT code found in a search among other orbitals, spin states and valences, in the ground state's cell and magnetic order.", "It lies 2.4 meV per atom below the state that HSE06 reaches without a search, which has no gap.", "Atoms of Mn whose moments are alike in size in r²SCAN, at about 3.47 μB, have from 3.68 to 3.88 μB in it.", "Its electrons have less symmetry than the structure, which wasn't relaxed in that state.", "A distortion would probably widen the gap.", "The search can miss a lower state, and doesn't try orders of the charges or orbitals that need a larger cell.", "The gap is from a k-mesh of 84 points, and is 4% narrower on one of 240.", "The remaining notes are on the crystal's structure and ground state.", "The magnetic order is undecided, since the lowest states are too close to rank with confidence."]}, "run_times": {"this_property": ["HSE06 single point (11 atoms, 84 k-points, spin-polarised): 26 s on 16 vCPUs (Intel Xeon).", "HSE06 search for a lower state of the electrons (11 atoms, 84 k-points, spin-polarised): 5.0 min on 16 vCPUs (Intel Xeon).", "HSE06 single point with a search for the band edges (11 atoms, 84 k-points, spin-polarised): 39 s on 16 vCPUs (Intel Xeon).", "HSE06 single point with a search for the band edges, on a denser k-mesh (11 atoms, 240 k-points, spin-polarised): 1.9 min on 16 vCPUs (Intel Xeon).", "Together these used 2.1 vCPU-hours."]}}